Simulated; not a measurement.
{"formula": "PbMgNiO4", "space_group": "Imma", "property": "orbital make-up of the electronic states", "method": {"name": "r²SCAN+U (U = 2.4 eV on Ni), with Löwdin's projections of the states", "program": "our DFT code", "known_error": "In our tests on eleven compounds of Cr to Ni, VASP's U, which acts on other orbitals than our DFT code's, gave the d states 1 to 9 points more of the valence edge, in one made the lowest empty state another band's, and moved the d states' centre up by up to 0.4 eV and the anion's p down by up to 0.6 in the five where those were compared, while another choice of orbitals often changes a share by 10 to 60% of itself."}, "notes": ["Our DFT code projects the states on free atoms' orbitals, made orthogonal by Löwdin's method, and our own script averages over energy, so counts and shares are approximate.", "A shell's centre is the mean energy of the middle 80% of its filled states, over all its element's atoms, and its marks are the means around their 10% and 90% points. Its count includes its share of the bonds, so a formally empty shell has one too.", "What a shell has below the lowest energy that is counted, as in the 2s bands of N, O and F, is left out, so its count can be short.", "Energies are from the valence-band top, and states are counted down to −12 eV, or −17 for Pb 6s. A shell may have gaps between its marks, so its centre is a mean and needn't be a level. Weight in a distant band can pull a mark far out, and the centre too.", "The U lowers the filled states of the shell that it acts on and raises the empty ones, so these figures depend on its size.", "The shares of the highest filled and the lowest empty state are means over any states that are degenerate with them. Those within 0.3 eV can differ, since a flatter band nearby can outweigh that state.", "The rest of the states lies in shells that aren't named, such as most elements' outer s, or in no orbital, as between the atoms. At the lowest empty state it is so large that the named shells are a poor description. Most metals' empty p shells aren't projected on, so their neighbours' counts and shares take in part of that weight.", "These states are calculated without spin–orbit coupling, which would split Pb 6p.", "The remaining notes are on the crystal's structure and ground state.", "In our tests on oxides of divalent Mn or Ni, the gap in r²SCAN with a U was mostly too narrow, by up to 1.8 eV.", "r²SCAN+U can choose the wrong magnetic order, or give one to a crystal that really has none."], "structure": {"cell": {"a": 6.146, "b": 6.424, "c": 8.651}, "sites": [["Pb", "4a", 0, 0, 0], ["Mg", "4e", 0, 0.25, 0.6319], ["Ni", "4c", 0.25, 0.25, 0.25], ["O", "8h", 0, 0.0203, 0.2453], ["O", "8i", 0.244, 0.25, 0.0087]], "relaxed_in": "r²SCAN+U (U = 2.4 eV on Ni)", "starting_structure": "a calculated one from the Alexandria database"}, "values": {"filled_shells": {"Pb 6s": {"electrons_per_atom": 0.9, "centre_eV": -7.58, "lower_mark_eV": -7.9, "upper_mark_eV": -5.5}, "Pb 6p": {"electrons_per_atom": 0.9, "centre_eV": -4.22, "lower_mark_eV": -5.3, "upper_mark_eV": -2.3}, "Ni 3d": {"electrons_per_atom": 8.2, "centre_eV": -2.61, "lower_mark_eV": -5.0, "upper_mark_eV": -1.0}, "O 2p": {"electrons_per_atom": 5.1, "centre_eV": -2.79, "lower_mark_eV": -5.3, "upper_mark_eV": -1.0}}, "shares_within_0.3_eV_of_the_valence_band_top_percent": {"O 2p": 78, "Ni 3d": 20, "the rest": 2}, "shares_within_0.3_eV_of_the_conduction_band_bottom_percent": {"O 2p": 35, "Pb 6s": 24, "Ni 3d": 2, "Pb 6p": 1, "the rest": 38}, "shares_of_the_highest_filled_state_percent": {"O 2p": 79, "Ni 3d": 20, "the rest": 1}, "shares_of_the_lowest_empty_state_percent": {"O 2p": 31, "Pb 6s": 23, "Ni 3d": 3, "the rest": 43}}, "ground_state": {"method": "r²SCAN+U", "program": "our DFT code", "energy_above_hull_meV_per_atom": 40, "magnetic_order": "antiferromagnetic"}, "run_times": {"this_property": ["Our DFT code, r²SCAN+U single point with density of states (28 atoms, 48 k-points, 567-point k-mesh for the density of states, spin-polarised): 3.3 min on 16 vCPUs (Intel Xeon)."]}}